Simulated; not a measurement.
{"formula": "LiZnPO4", "space_group": "Cc", "property": "formation and cohesive energy", "units": {"formation energy": "eV per atom", "cohesive energy": "eV per atom"}, "notes": ["These energies are for 0 K, without zero-point motion, and without spin–orbit coupling unless their method names it.", "The starting structure is a measured one from the Crystallography Open Database, with 112 atoms in the primitive cell.", "A method without structure_from relaxed the crystal itself. Its time sums all of its runs on this crystal, with any search of magnetic orders. A method with structure_from starts from that ground state, whose runs its time leaves out, and so does one with relaxed_again_from, which then relaxes the crystal by its own method. Runs on elements and free atoms, which many crystals share, are mostly left out too. Machines differ, so like runs' times can differ severalfold. K-points are counted before symmetry."], "calculated": {"the local density approximation": [{"method": "LDA", "program": "dft", "notes": ["Its PAW files were made for PBE, and in tests two programs' LDA formation energies typically differed by 0.01 eV per atom, and by 0.02 in oxides."], "values": {"formation energy": -2.424}, "vCPU_hours": 2.4, "longest_run": "LDA single point with band energies (112 atoms, 15 k-points, bands at 41 k-points): 2.5 min on 16 vCPUs (Intel Xeon)"}], "GGAs": [{"method": "BLYP", "program": "dft", "values": {"formation energy": -2.204}, "vCPU_hours": 2.0, "longest_run": "BLYP single point (112 atoms, 30 k-points): 2.1 min on 16 vCPUs (Intel Xeon)"}, {"method": "PBE", "program": "dft", "values": {"formation energy": -2.138}, "vCPU_hours": 1.7, "longest_run": "PBE single point with band energies (112 atoms, 9 k-points, bands at 32 k-points): 1.9 min on 16 vCPUs (Intel Xeon)"}, {"method": "PBEsol", "program": "dft", "values": {"formation energy": -2.195}, "vCPU_hours": 1.9, "longest_run": "PBEsol single point with band energies (112 atoms, 15 k-points, bands at 33 k-points): 2.7 min on 16 vCPUs (Intel Xeon)"}, {"method": "revPBE", "program": "dft", "values": {"formation energy": -2.019}, "vCPU_hours": 2.3, "longest_run": "revPBE relaxation (112 atoms, 15 k-points, 7 steps): 2.5 min on 16 vCPUs (Intel Xeon)"}, {"method": "RPBE", "program": "dft", "values": {"formation energy": -2.016}, "vCPU_hours": 1.5, "longest_run": "RPBE relaxation (112 atoms, 15 k-points, 6 steps): 88 s on 16 vCPUs (Intel Xeon)"}], "GGAs with dispersion forces": [{"method": "PBE+D3", "program": "dft", "values": {"formation energy": -2.161}, "vCPU_hours": 1.5, "longest_run": "PBE+D3 single point with band energies (112 atoms, 15 k-points, bands at 33 k-points): 85 s on 16 vCPUs (AMD EPYC)"}, {"method": "revPBE+D3", "program": "dft", "values": {"formation energy": -2.061}, "vCPU_hours": 2.1, "longest_run": "revPBE+D3 single point (112 atoms, 15 k-points, spin-polarised): 2.1 min on 16 vCPUs (Intel Xeon)"}], "meta-GGAs": [{"method": "r²SCAN", "program": "dft", "values": {"formation energy": -2.332, "cohesive energy": 4.87}, "vCPU_hours": 2.6, "longest_run": "r²SCAN single point with band energies (112 atoms, 15 k-points, bands at 33 k-points): 2.8 min on 16 vCPUs (Intel Xeon)"}, {"method": "r²SCAN+D3", "program": "dft", "values": {"formation energy": -2.349}, "vCPU_hours": 2.7, "longest_run": "r²SCAN+D3 single point with band energies (112 atoms, 15 k-points, bands at 21 k-points): 3.4 min on 16 vCPUs (Intel Xeon)"}, {"method": "r²SCAN+D4", "program": "dft", "values": {"formation energy": -2.361}, "vCPU_hours": 3.3, "longest_run": "r²SCAN+D4 single point with band energies (112 atoms, 15 k-points, bands at 33 k-points): 5.8 min on 16 vCPUs (Intel Xeon)"}, {"method": "r²SCAN+rVV10", "program": "dft", "values": {"formation energy": -2.357, "cohesive energy": 4.96}, "vCPU_hours": 2.7, "longest_run": "r²SCAN+rVV10 single point (112 atoms, 32 k-points): 2.8 min on 16 vCPUs (Intel Xeon)"}], "hybrid functionals": [{"method": "B3LYP", "program": "dft", "values": {"formation energy": -2.359}, "vCPU_hours": 4.7, "longest_run": "B3LYP relaxation (112 atoms, 3 k-points, 5 steps): 2.5 min on 32 vCPUs (Intel Xeon)"}, {"method": "HSE06", "program": "dft", "values": {"formation energy": -2.273}, "vCPU_hours": 4.8, "longest_run": "r²SCAN relaxation (112 atoms, 15 k-points, 4 steps): 2.3 min on 16 vCPUs (Intel Xeon)"}, {"method": "HSE06+D3", "program": "dft", "values": {"formation energy": -2.289}, "vCPU_hours": 5.6, "longest_run": "HSE06+D3 relaxation (112 atoms, 3 k-points, 5 steps): 4.0 min on 32 vCPUs (Intel Xeon)"}, {"method": "HSEsol", "program": "dft", "values": {"formation energy": -2.328}, "vCPU_hours": 17, "longest_run": "HSEsol relaxation (112 atoms, 3 k-points, 6 steps): 21 min on 32 vCPUs (AMD EPYC)"}, {"method": "PBE0", "program": "dft", "values": {"formation energy": -2.279}, "vCPU_hours": 5.3, "longest_run": "r²SCAN single point with band energies (112 atoms, 15 k-points, bands at 33 k-points): 4.5 min on 16 vCPUs (Intel Xeon)"}, {"method": "r²SCAN0", "program": "dft", "values": {"formation energy": -2.412}, "vCPU_hours": 5.3, "longest_run": "r²SCAN0 relaxation (112 atoms, 3 k-points, 5 steps): 3.0 min on 32 vCPUs (AMD EPYC)"}, {"method": "r²SCANh", "program": "dft", "values": {"formation energy": -2.366}, "vCPU_hours": 4.6, "longest_run": "r²SCAN single point with band energies (112 atoms, 15 k-points, bands at 33 k-points): 4.2 min on 16 vCPUs (Intel Xeon)"}]}, "notes_on_the_results": {"notes_on_several_methods": [{"methods": "all", "note": "Its formation energy is from bcc Li (space group Im-3m), hcp Zn (space group P6_3/mmc), black P (space group Cmce; measured enthalpies usually start from red P or else from white P, which lies higher) and O₂ molecules."}]}}